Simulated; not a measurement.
{"material": "LaGa₀.₇₅Sc₀.₂₅O₃/Ba₀.₅Sr₀.₅TiO₃ on SrTiO₃(001)", "family": "junctions of perovskite oxides", "design": {"substrate": "SrTiO3", "face": "001", "first": "LaGa0.75Sc0.25O3", "second": "Ba0.5Sr0.5TiO3"}, "junction": "LaGa₀.₇₅Sc₀.₂₅O₃/Ba₀.₅Sr₀.₅TiO₃ on SrTiO₃(001)", "structure": "perovskite", "substrate": "SrTiO₃", "face": "(001)", "method": {"program": "dft", "version": "0.2.0 for most permittivities and relaxations of superlattices", "settings": "PAW at 520 eV. Each layer is relaxed in r²SCAN as a strained bulk crystal. Its band edges are those of a dielectric-dependent hybrid, which is PBE0 with its share of exact exchange set once to the inverse of the layer's electronic permittivity in r²SCAN. r²SCAN adds the shifts from a finer k-mesh and from spin–orbit coupling. The potentials at the atoms of an r²SCAN superlattice line up the two layers, whose middles are held while the interfaces relax, and the barriers are the mean of its two interfaces'."}, "check_against_measurements": {"summary": "The barrier for holes was compared with five measured junctions (Schafranek et al., 2011; Treske et al., 2015; Baniecki et al., 2017; Kim et al., 2019; Hoffmann et al., 2026), which are too few for a verdict. Two of the five are photoemission values that their authors think 0.3 and 0.4 eV too small, and two more junctions were left out since laboratories disagree. Its mean error was 0.58 eV in a value, more than the measured values' mean size of 0.34 eV, and 0.43 eV in a change between two junctions, which beats predicting no change (0.73 eV) only through one of the five. Two barriers calculated as 1.1 eV were measured as 0.16 and 0.30 eV, and one calculated as −0.54 eV as 0.15 eV. HSE06, which hadn't been chosen beforehand, did better on the same five, with 0.37 eV in a value and 0.16 eV in a change. The barrier for electrons did worse than predicting no change, with a mean error of 1.2 eV on six junctions, whose values were derived from valence offsets and gaps, or from tunnelling fits that their authors call underestimates (Kim et al., 2017 and 2019; Cho et al., 2021). Alloys and the gaps are unchecked.", "properties": {"barrier for holes": {"bar": "missed, with too few cases, an error in a change of 0.43 eV, against a bar of 0.35 and 0.73 for predicting no change, and an error in a value of 0.58 eV, against a bar of 0.17", "least_change_taken_as_resolved": "0.75 eV"}}, "failed": {"barrier for electrons": "an error in a change of 0.83 eV, against a bar of 0.13 and 0.27 for predicting no change"}}, "warnings": "An alloy is one small ordered cell, the interfaces are undoped, and the atoms don't vibrate. Whether a layer could be grown, or would relax its strain, separate or take another structure, is untested. Each bulk layer keeps a centre of inversion, so a ferroelectric is calculated unpolarised. The superlattice's free planes can polarise. In five junctions with a titanate, barring their moves in the plane changed the r²SCAN line-up by up to 0.05 eV. Relaxed in the DFT code's r²SCAN, eleven alloys' lattice constants lay from 0.1% below to 0.8% above the interpolated ones, so an alloy's strains can be out by that much. Two B cations in equal amounts are in rock-salt order, whose gap may be far from a random alloy's. The layers share an AO plane at one interface and a BO₂ plane at the other, and the barriers are the mean of the two. Those planes leave no charge even where the cations' valences differ, so any electron gas is left out.", "definitions": "The barrier for electrons is the second layer's conduction edge less the first's, and that for holes is the first's valence edge less the second's. Of the four methods, the last is the result, and the only one that the check against measurements speaks of. The substrate only sets the lattice in the plane. Strain is positive under tension, against a lattice that in an alloy is interpolated linearly between calculated ones.", "barriers_from_the_first_layer_into_the_second_eV": {"r²SCAN": {"electrons": -2.726, "holes": -0.05}, "HSE06": {"electrons": -2.781, "holes": -0.085}, "dielectric-dependent hybrid": {"electrons": -2.906, "holes": -0.331}, "that hybrid with spin–orbit coupling": {"electrons": -2.923, "holes": -0.328}}, "calculated_alignment": "straddling (type I)", "layers": [{"material": "LaGa₀.₇₅Sc₀.₂₅O₃", "is_an_ordered_model_of_an_alloy": true, "strains_along_the_cell_vectors_in_the_plane_percent": [-0.74, -0.74], "principal_strains_in_the_plane_percent": [-0.74, -0.74], "strain_along_the_growth_percent": 0.75, "mean_bonds_A": {"Ga–O": 1.985, "Sc–O": 2.064}, "mean_B_O_B_angles_degrees": {"in the plane": 156.5, "across the plane": 156.6}, "electronic_permittivity_r2scan": 4.63, "share_of_exact_exchange": 0.216, "orbitals_of_the_edges_r2scan": {"valence": {"O 2p": 0.956, "Ga 3d": 0.008, "La 5p": 0.02, "La 5d": 0.01}, "conduction": {"O 2s": 0.01, "O 2p": 0.025, "Ga 4p": 0.006, "Sc 3d": 0.27, "La 5d": 0.172, "La 4f": 0.516}}, "gap_eV": {"r²SCAN": 4.984, "HSE06": 6.146, "dielectric-dependent hybrid": 6.548, "that hybrid with spin–orbit coupling": 6.551}, "structure_before_relaxing_A": {"symbols": ["O", "O", "O", "O", "O", "O", "O", "O", "O", "O", "O", "O", "Ga", "Ga", "Ga", "Sc", "La", "La", "La", "La"], "cell": [[5.524, 0.0, 0.0], [0.0, 5.524, 0.0], [0.0, 0.0, 7.904996]], "positions": [[1.2429, 1.5191, -0.197627], [4.0049, 1.2429, 0.197627], [1.5191, 4.2811, -0.197627], [4.2811, 4.0049, 0.197627], [0.276197, 0.0, 1.976249], [2.485803, 2.762, 1.976249], [1.2429, 1.5191, 4.150125], [4.0049, 1.2429, 3.75487], [1.5191, 4.2811, 4.150125], [4.2811, 4.0049, 3.75487], [-0.276197, 0.0, 5.928747], [3.038197, 2.762, 5.928747], [0.0, 0.0, 0.0], [2.762, 2.762, 0.0], [0.0, 0.0, 3.952498], [2.762, 2.762, 3.952498], [2.762, 0.0, 1.976249], [0.0, 2.762, 1.976249], [2.762, 0.0, 5.928747], [0.0, 2.762, 5.928747]]}, "structure_after_relaxing_A": {"symbols": ["O", "O", "O", "O", "O", "O", "O", "O", "O", "O", "O", "O", "Ga", "Ga", "Ga", "Sc", "La", "La", "La", "La"], "cell": [[5.524, 0.0, 0.0], [0.0, 5.524, 0.0], [-0.01884, 0.002171, 7.92916]], "positions": [[1.219256, 1.524451, 7.613356], [4.005098, 1.235684, 0.313779], [1.500062, 4.290488, 7.615381], [4.285904, 4.001721, 0.315804], [0.414909, 0.075208, 1.954604], [2.366852, 2.822331, 1.920895], [1.109223, 1.56937, 4.272608], [3.959804, 1.127222, 3.650127], [1.545356, 4.398949, 4.279032], [4.395937, 3.956801, 3.656551], [5.090251, -0.073036, 5.974555], [3.138308, 2.703841, 6.008265], [0.0, 0.0, 0.0], [2.762, 2.762, 0.0], [-0.00942, 0.001086, 3.96458], [2.75258, 2.763086, 3.96458], [2.80021, -0.137087, 1.942554], [-0.035494, 2.604948, 1.951066], [2.70495, 0.139258, 5.986605], [0.016654, 2.921223, 5.978093]]}}, {"material": "Ba₀.₅Sr₀.₅TiO₃", "is_an_ordered_model_of_an_alloy": true, "strains_along_the_cell_vectors_in_the_plane_percent": [-1.11, -1.11], "principal_strains_in_the_plane_percent": [-1.11, -1.11], "strain_along_the_growth_percent": 0.75, "mean_bonds_A": {"Ti–O": 1.965}, "mean_B_O_B_angles_degrees": {"in the plane": 178.3, "across the plane": 180.0}, "electronic_permittivity_r2scan": 5.83, "share_of_exact_exchange": 0.172, "orbitals_of_the_edges_r2scan": {"valence": {"O 2p": 0.999}, "conduction": {"Ti 3d": 1.0}}, "gap_eV": {"r²SCAN": 2.208, "HSE06": 3.28, "dielectric-dependent hybrid": 3.312, "that hybrid with spin–orbit coupling": 3.3}, "structure_before_relaxing_A": {"symbols": ["O", "O", "O", "O", "O", "O", "O", "O", "O", "O", "O", "O", "Ti", "Ti", "Ti", "Ti", "Ba", "Sr", "Ba", "Sr"], "cell": [[5.524, 0.0, 0.0], [0.0, 5.524, 0.0], [0.0, 0.0, 7.953082]], "positions": [[1.2429, 1.5191, -0.198822], [4.0049, 1.2429, 0.198822], [1.5191, 4.2811, -0.198822], [4.2811, 4.0049, 0.198822], [0.276207, 0.0, 1.98827], [2.485793, 2.762, 1.98827], [1.2429, 1.5191, 4.175363], [4.0049, 1.2429, 3.777719], [1.5191, 4.2811, 4.175363], [4.2811, 4.0049, 3.777719], [-0.276207, 0.0, 5.964811], [3.038207, 2.762, 5.964811], [0.0, 0.0, 0.0], [2.762, 2.762, 0.0], [0.0, 0.0, 3.976541], [2.762, 2.762, 3.976541], [2.762, 0.0, 1.98827], [0.0, 2.762, 1.98827], [2.762, 0.0, 5.964811], [0.0, 2.762, 5.964811]]}, "structure_after_relaxing_A": {"symbols": ["O", "O", "O", "O", "O", "O", "O", "O", "O", "O", "O", "O", "Ti", "Ti", "Ti", "Ti", "Ba", "Sr", "Ba", "Sr"], "cell": [[5.524, 0.0, 0.0], [0.0, 5.524, 0.0], [0.0, 0.0, 7.959382]], "positions": [[1.359975, 1.402015, 7.959351], [4.16397, 1.401981, 8.1e-05], [1.36003, 4.122019, 7.959301], [4.164025, 4.121985, 3.1e-05], [-1e-05, -0.000132, 1.989845], [2.761975, 2.762056, 1.989845], [1.359975, 1.402015, 3.979722], [4.16397, 1.401981, 3.97961], [1.36003, 4.122019, 3.979772], [4.164025, 4.121985, 3.97966], [5.52401, 0.000132, 5.969536], [2.762025, 2.761944, 5.969536], [0.0, -0.0, 0.0], [2.762, 2.762, 0.0], [0.0, -0.0, 3.979691], [2.762, 2.762, 3.979691], [2.761997, -3e-05, 1.989845], [3.3e-05, 2.76202, 1.989845], [2.762003, 3e-05, 5.969536], [-3.3e-05, 2.76198, 5.969536]]}}], "superlattice": {"thicknesses_A": {"Ba₀.₅Sr₀.₅TiO₃": 21.9, "LaGa₀.₇₅Sc₀.₂₅O₃": 25.8}, "atoms_held": [1, 3, 6, 8, 11, 14, 17, 20, 23, 26, 29, 31, 34, 36, 39, 42, 45, 48, 51, 53, 56, 59, 63, 66, 70, 73, 76, 79, 82, 85, 89, 92, 95, 98, 102, 105, 108, 111, 115, 118], "structure_before_relaxing_A": {"symbols": ["O", "O", "O", "O", "O", "O", "O", "O", "O", "O", "O", "O", "O", "O", "O", "O", "O", "O", "O", "O", "O", "O", "O", "O", "O", "O", "O", "O", "O", "O", "O", "O", "O", "Ti", "Ti", "Ti", "Ti", "Ti", "Ti", "Ti", "Ti", "Ti", "Ti", "Ti", "Ba", "Ba", "Ba", "Sr", "Sr", "Sr", "Ba", "Ba", "Sr", "Sr", "Sr", "O", "O", "O", "O", "O", "O", "O", "O", "O", "O", "O", "O", "O", "O", "O", "O", "O", "O", "O", "O", "O", "O", "O", "O", "O", "O", "O", "O", "O", "O", "O", "O", "O", "O", "O", "O", "O", "O", "O", "Ga", "Ga", "Ga", "Ga", "Ga", "Ga", "Ga", "Ga", "Ga", "Ga", "Sc", "Sc", "Sc", "La", "La", "La", "La", "La", "La", "La", "La", "La", "La", "La", "La", "La"], "cell": [[5.524, 0.0, 0.0], [0.0, 5.524, 0.0], [-0.06123, 0.007056, 47.65807]], "positions": [[1.298745, 1.409071, 47.65804], [1.359975, 1.402015, 7.959351], [1.359975, 1.402015, 15.918733], [4.16397, 1.401981, 7.959463], [4.16397, 1.401981, 15.918845], [1.2988, 4.129075, 47.65799], [1.36003, 4.122019, 7.959301], [1.36003, 4.122019, 15.918683], [4.164025, 4.121985, 7.959413], [4.164025, 4.121985, 15.918795], [-1e-05, 5.523868, 1.989845], [-1e-05, 5.523868, 9.949227], [-1e-05, 5.523868, 17.908609], [2.761975, 2.762056, 1.989845], [2.761975, 2.762056, 9.949227], [2.761975, 2.762056, 17.908609], [1.359975, 1.402015, 3.979722], [1.359975, 1.402015, 11.939104], [1.359975, 1.402015, 19.898486], [4.16397, 1.401981, 3.97961], [4.16397, 1.401981, 11.938992], [4.16397, 1.401981, 19.898374], [1.36003, 4.122019, 3.979772], [1.36003, 4.122019, 11.939154], [1.36003, 4.122019, 19.898536], [4.164025, 4.121985, 3.97966], [4.164025, 4.121985, 11.939042], [4.164025, 4.121985, 19.898424], [1e-05, 5.524132, 5.969536], [1e-05, 5.524132, 13.928918], [2.762025, 2.761944, 5.969536], [2.762025, 2.761944, 13.928918], [2.762025, 2.761944, 21.8883], [0.0, 0.0, 0.0], [0.0, 5.524, 7.959382], [0.0, 5.524, 15.918764], [2.762, 2.762, 7.959382], [2.762, 2.762, 15.918764], [0.0, 5.524, 3.979691], [0.0, 5.524, 11.939073], [0.0, 5.524, 19.898455], [2.762, 2.762, 3.979691], [2.762, 2.762, 11.939073], [2.762, 2.762, 19.898455], [2.761997, 5.52397, 1.989845], [2.761997, 5.52397, 9.949227], [2.761997, 5.52397, 17.908609], [3.3e-05, 2.76202, 1.989845], [3.3e-05, 2.76202, 9.949227], [3.3e-05, 2.76202, 17.908609], [2.762003, 5.52403, 5.969536], [2.762003, 5.52403, 13.928918], [-3.3e-05, 2.76198, 5.969536], [-3.3e-05, 2.76198, 13.928918], [-3.3e-05, 2.76198, 21.8883], [1.233386, 1.522822, 23.554787], [1.214546, 1.524994, 31.483947], [1.195706, 1.527164, 39.413107], [4.000388, 1.236227, 24.18437], [3.981548, 1.238398, 32.11353], [3.962708, 1.240569, 40.04269], [4.005098, 1.235684, 0.313779], [1.514192, 4.28886, 23.556812], [1.495352, 4.291031, 31.485972], [1.476512, 4.293202, 39.415132], [4.281194, 4.002263, 24.186395], [4.262354, 4.004434, 32.115555], [4.243514, 4.006606, 40.044715], [4.285904, 4.001721, 0.315804], [0.410199, 0.075751, 25.825195], [0.391359, 0.077922, 33.754355], [0.372519, 0.080093, 41.683515], [2.362142, 2.822874, 25.791486], [2.343302, 2.825045, 33.720646], [2.324462, 2.827216, 41.649806], [1.104513, 1.569912, 28.143199], [1.085673, 1.572083, 36.072359], [1.066833, 1.574254, 44.001519], [3.955094, 1.127764, 27.520718], [3.936254, 1.129936, 35.449878], [3.917414, 1.132106, 43.379038], [1.540646, 4.399492, 28.149623], [1.521806, 4.401663, 36.078783], [1.502966, 4.403834, 44.007943], [4.391227, 3.957343, 27.527142], [4.372387, 3.959514, 35.456302], [4.353547, 3.961685, 43.385462], [5.104381, 5.449336, 21.915986], [5.085541, 5.451507, 29.845146], [5.066701, 5.453678, 37.774306], [5.047861, 5.455848, 45.703466], [3.133598, 2.704384, 29.878856], [3.114758, 2.706554, 37.808016], [3.095918, 2.708726, 45.737176], [-0.00471, 5.524543, 23.870591], [-0.02355, 5.526714, 31.799751], [-0.04239, 5.528885, 39.728911], [2.75729, 2.762542, 23.870591], [2.73845, 2.764714, 31.799751], [2.71961, 2.766884, 39.728911], [2.762, 2.762, 0.0], [-0.01413, 5.525628, 27.835171], [-0.03297, 5.5278, 35.764331], [-0.05181, 5.52997, 43.693491], [2.74787, 2.763629, 27.835171], [2.72903, 2.7658, 35.764331], [2.71019, 2.767971, 43.693491], [2.7955, 5.387456, 25.813145], [2.77666, 5.389626, 33.742305], [2.75782, 5.391798, 41.671465], [5.483796, 2.60549, 25.821657], [5.464956, 2.607662, 33.750817], [5.446116, 2.609832, 41.679977], [2.71908, 0.13763, 21.928036], [2.70024, 0.139801, 29.857196], [2.6814, 0.141972, 37.786356], [2.66256, 0.144143, 45.715516], [0.011944, 2.921766, 29.848684], [-0.006896, 2.923936, 37.777844], [-0.025736, 2.926107, 45.707004]]}, "structure_after_relaxing_A": {"symbols": ["O", "O", "O", "O", "O", "O", "O", "O", "O", "O", "O", "O", "O", "O", "O", "O", "O", "O", "O", "O", "O", "O", "O", "O", "O", "O", "O", "O", "O", "O", "O", "O", "O", "Ti", "Ti", "Ti", "Ti", "Ti", "Ti", "Ti", "Ti", "Ti", "Ti", "Ti", "Ba", "Ba", "Ba", "Sr", "Sr", "Sr", "Ba", "Ba", "Sr", "Sr", "Sr", "O", "O", "O", "O", "O", "O", "O", "O", "O", "O", "O", "O", "O", "O", "O", "O", "O", "O", "O", "O", "O", "O", "O", "O", "O", "O", "O", "O", "O", "O", "O", "O", "O", "O", "O", "O", "O", "O", "O", "Ga", "Ga", "Ga", "Ga", "Ga", "Ga", "Ga", "Ga", "Ga", "Ga", "Sc", "Sc", "Sc", "La", "La", "La", "La", "La", "La", "La", "La", "La", "La", "La", "La", "La"], "cell": [[5.524, 0.0, 0.0], [0.0, 5.524, 0.0], [-0.06123, 0.007056, 47.65807]], "positions": [[1.367767, 1.359684, 47.421114], [1.359975, 1.402015, 7.959351], [1.349714, 1.402911, 15.903316], [4.16397, 1.401981, 7.959463], [4.155378, 1.405846, 15.958232], [1.315009, 4.149695, 47.423761], [1.36003, 4.122019, 7.959301], [1.350103, 4.122603, 15.901186], [4.164025, 4.121985, 7.959413], [4.153922, 4.121709, 15.957223], [0.090802, 5.524045, 1.977323], [-1e-05, 5.523868, 9.949227], [0.071034, 5.516817, 17.923938], [2.645312, 2.770731, 2.007269], [2.761975, 2.762056, 9.949227], [2.661414, 2.762937, 17.9297], [1.344397, 1.404757, 4.015588], [1.359975, 1.402015, 11.939104], [1.431816, 1.342695, 20.092801], [4.156749, 1.401501, 3.938723], [4.16397, 1.401981, 11.938992], [4.193347, 1.387574, 19.8191], [1.350124, 4.131651, 4.016628], [1.36003, 4.122019, 11.939154], [1.436414, 4.152418, 20.094331], [4.158665, 4.126164, 3.940023], [4.164025, 4.121985, 11.939042], [4.188952, 4.114886, 19.825813], [-0.018995, 5.526645, 5.96739], [1e-05, 5.524132, 13.928918], [2.779016, 2.764958, 5.973473], [2.762025, 2.761944, 13.928918], [3.013312, 2.713739, 21.852511], [-0.028166, 0.024642, 0.026986], [0.0, 5.524, 7.959382], [0.012356, 5.526809, 15.932147], [2.762, 2.762, 7.959382], [2.754204, 2.765162, 15.93195], [0.012445, 5.541836, 3.99776], [-0.0, 5.524, 11.939073], [-0.027594, 5.56261, 19.946508], [2.752603, 2.779468, 3.947981], [2.762, 2.762, 11.939073], [2.785456, 2.806298, 19.951703], [2.769059, 5.540933, 1.978687], [2.761997, 5.52397, 9.949227], [2.764977, 5.533094, 17.922434], [-0.011394, 2.785504, 2.028091], [3.3e-05, 2.76202, 9.949227], [-0.011, 2.77477, 17.886089], [2.763104, 5.529429, 5.969007], [2.762003, 5.52403, 13.928918], [-0.003765, 2.769105, 5.97654], [-3.3e-05, 2.76198, 13.928918], [0.026175, 2.811425, 21.920267], [1.31555, 1.443246, 23.596989], [1.214546, 1.524994, 31.483947], [1.194297, 1.525584, 39.418477], [4.030136, 1.232479, 24.079833], [3.981548, 1.238398, 32.11353], [3.961873, 1.233384, 40.043886], [4.255877, 1.452126, 0.085152], [1.546409, 4.279475, 23.576426], [1.495352, 4.291031, 31.485972], [1.479116, 4.292282, 39.418186], [4.271827, 4.011119, 24.099493], [4.262354, 4.004434, 32.115555], [4.247902, 3.999462, 40.045049], [4.162316, 4.186236, 0.069477], [0.387522, 0.055488, 25.812229], [0.391359, 0.077922, 33.754355], [0.358343, 0.068521, 41.684365], [2.391671, 2.816687, 25.772661], [2.343302, 2.825045, 33.720646], [2.340984, 2.821754, 41.649534], [1.094618, 1.579232, 28.113794], [1.085673, 1.572083, 36.072359], [1.02807, 1.60685, 43.961341], [3.944558, 1.108671, 27.499599], [3.936254, 1.129936, 35.449878], [3.886891, 1.078029, 43.426069], [1.559039, 4.41019, 28.129167], [1.521806, 4.401663, 36.078783], [1.565808, 4.44381, 43.97027], [4.41613, 3.932212, 27.509869], [4.372387, 3.959514, 35.456302], [4.400498, 3.913795, 43.441522], [5.248546, 5.505791, 21.858005], [5.089047, 5.448907, 29.834989], [5.066701, 5.453678, 37.774306], [5.166167, 5.495735, 45.690246], [3.13344, 2.700531, 29.869665], [3.114758, 2.706554, 37.808016], [3.023097, 2.728723, 45.72216], [0.03459, 5.49581, 23.856361], [-0.02355, 5.526714, 31.799751], [-0.045085, 5.524501, 39.726502], [2.748369, 2.747224, 23.838817], [2.73845, 2.764714, 31.799751], [2.723967, 2.762194, 39.728681], [2.788877, 2.781073, 0.02194], [-0.014378, 5.520825, 27.817908], [-0.03297, 5.5278, 35.764331], [-0.029591, 5.512184, 43.682256], [2.75592, 2.762101, 27.817594], [2.72903, 2.7658, 35.764331], [2.70686, 2.747091, 43.697716], [2.792435, 5.394917, 25.770602], [2.77666, 5.389626, 33.742305], [2.756403, 5.378145, 41.676996], [5.494075, 2.604964, 25.777032], [5.464956, 2.607662, 33.750817], [5.454115, 2.599432, 41.686399], [2.7529, 0.077082, 21.962044], [2.700139, 0.140319, 29.847523], [2.6814, 0.141972, 37.786356], [2.710274, 0.061633, 45.721253], [0.016055, 2.921617, 29.83443], [-0.006896, 2.923936, 37.777844], [-0.051966, 2.837616, 45.742125]]}}, "run_times": ["r²SCAN relaxation of a strained layer in the DFT code, 4 runs (20 atoms): 21 to 77 s each on 16 vCPUs (AMD EPYC, Intel Xeon).", "r²SCAN bands and permittivity of a strained layer in the DFT code, 2 runs (20 atoms): 77 to 145 s each on 16 vCPUs (AMD EPYC, Intel Xeon).", "r²SCAN, HSE06, dielectric-dependent hybrid and spin–orbit levels of a strained layer in the DFT code, 2 runs (20 atoms): 88 to 452 s each on 16 vCPUs (AMD EPYC, Intel Xeon).", "r²SCAN relaxation of the superlattice (120 atoms): 424 s on 16 vCPUs (Intel Xeon)."]}